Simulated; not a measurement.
{"formula": "Co4SnSb12", "space_group": "Im-3", "property": "Raman spectrum", "method": {"name": "harmonic modes at Γ, from force constants by perturbation theory in r²SCAN", "program": "The DFT code, with our own scripts for the modes and their symmetries", "known_error": "In our tests on 8 metals, half of 23 measured Raman lines were met within 2.1%, but three were 13 to 15% off."}, "notes": ["The lines' areas aren't calculated.", "The k-points can move a metal's low modes far: in our tests a denser mesh raised one by half in one metal, and made a large imaginary one real in another.", "The values leave out spin–orbit coupling.", "The remaining notes are on the crystal's structure and ground state.", "r²SCAN puts the magnetic metals Cr, Fe and Co too low in energy beside many of their compounds, so one that has been made can seem unstable, most of all where that element is among its competing phases. r²SCAN puts grey tin, the reference for Sn, about 0.1 eV per atom too far below white tin, the metal (against the real difference in Mehl et al., arXiv:2010.07168). So a metal's formation energy can be about 0.1 eV too high for each Sn atom, as our fit to measured intermetallics also finds, with a wide scatter. That changes its energy above the hull only where elemental Sn is a competing phase."], "caution": "Some of these results are doubtful; see the notes after them.", "values": {"lines_allowed_by_symmetry": 8, "strongest_line_cm-1": null, "strongest_line_percent_of_area": null, "strongest_line_efficiency_1e-9_per_cm_per_sr": null, "total_efficiency_1e-9_per_cm_per_sr": null, "lines": [{"frequency_cm-1": 75, "symmetry": "Tg", "kinetic_energy_and_motion": "Sb 100%"}, {"frequency_cm-1": 104, "symmetry": "Tg", "kinetic_energy_and_motion": "Sb 100%"}, {"frequency_cm-1": 105, "symmetry": "Eg", "kinetic_energy_and_motion": "Sb 100%"}, {"frequency_cm-1": 141, "symmetry": "Tg", "kinetic_energy_and_motion": "Sb 100%"}, {"frequency_cm-1": 142, "symmetry": "Ag", "kinetic_energy_and_motion": "Sb 100%"}, {"frequency_cm-1": 167, "symmetry": "Ag", "kinetic_energy_and_motion": "Sb 100%"}, {"frequency_cm-1": 167, "symmetry": "Tg", "kinetic_energy_and_motion": "Sb 100%"}, {"frequency_cm-1": 169, "symmetry": "Eg", "kinetic_energy_and_motion": "Sb 100%"}], "optical_modes_by_where_symmetry_allows_them": {"Raman": "2Ag + 2Eg + 4Tg", "infrared": "8Tu", "neither Raman nor infrared": "2Au + 2Eu"}}, "structure": {"cell": {"a": 9.137}, "sites": [["Co", "8c", 0.25, 0.25, 0.25], ["Sn", "2a", 0, 0, 0], ["Sb", "24g", 0, 0.1583, 0.3324]], "relaxed_in": "r²SCAN", "starting_structure": "a calculated one from the Materials Project"}, "ground_state": {"method": "r²SCAN", "program": "dft", "energy_above_hull_meV_per_atom": 86, "magnetic_order": "none"}, "notes_on_the_results": {"notes": ["In r²SCAN the crystal has no gap, so any laser would be in resonance.", "Its harmonic spectrum, by frozen waves, has a mode of 36i cm⁻¹ at N, so the crystal may distort at 0 K, and all of this is for the undistorted structure."]}, "run_times": {"this_property": ["r²SCAN DFPT Γ-point phonons with their ground state (17 atoms, 256 k-points): 42 min on 16 vCPUs (AMD EPYC)."]}}